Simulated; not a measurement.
{"formula": "MgTiF6", "space_group": "Fm-3m", "property": "dielectric response", "method": {"name": "r²SCAN perturbation theory, at 0 K", "program": "dft"}, "notes": ["The indices and the reflectance, at normal incidence, hold well below the gap and above the vibrations, and the polarisability is by Clausius and Mossotti's relation.", "Tensors have x along a and y in the plane of a and b, and a Born tensor is that of the atom at its site's listed position, with a row for each direction of the field.", "The listed frequencies are harmonic, at Γ and transverse, with each degenerate set given once, and a negative one is imaginary. Stability away from Γ wasn't calculated.", "The remaining notes are on the crystal's structure and ground state.", "The gap of a halide in r²SCAN is typically 25 to 35% too narrow, by our tests."], "caution": "Some of these results are doubtful; see the notes after them.", "values": {"static_permittivity": null, "electronic_permittivity": 2.14, "ionic_permittivity": null, "refractive_index": 1.46, "principal_refractive_indices": [1.462, 1.462, 1.462], "birefringence": 0.0, "reflectance_below_the_gap": 0.035, "electronic_polarisability_Å3_per_formula_unit": 7.46, "static_permittivity_tensor": null, "electronic_permittivity_tensor": [[2.14, 0, 0], [0, 2.14, 0], [0, 0, 2.14]], "born_charges_e": [{"site": "Mg", "mean": 2.55}, {"site": "Ti", "mean": 4.38}, {"site": "F", "mean": -1.15, "tensor": [[-2.22, 0, 0], [0, -0.62, 0], [0, 0, -0.62]]}], "infrared_active_frequencies_cm-1": [247, 403, 582], "permittivity_that_each_adds": null, "other_optical_frequencies_cm-1": [-33, 164, 291, 498, 681], "highest_polar_longitudinal_frequency_cm-1": 738}, "structure": {"cell": {"a": 7.688}, "sites": [["Mg", "4a", 0, 0, 0], ["Ti", "4b", 0.5, 0.5, 0.5], ["F", "24e", 0.2571, 0, 0]], "relaxed_in": "r²SCAN", "starting_structure": "a calculated one from the Alexandria database"}, "ground_state": {"method": "r²SCAN", "program": "dft", "energy_above_hull_meV_per_atom": 0, "magnetic_order": "none"}, "notes_on_the_results": {"notes": ["The static permittivity is too unsure to count as a result. A vibration at Γ is imaginary, at 33i cm⁻¹, so in r²SCAN the crystal would distort, unless zero-point motion or heat holds it. The ions' response holds only at a minimum. Moving the atoms along the vibration at 33i cm⁻¹ would lower the space group to I4/m, R-3 or C2/m, or further, depending on how its components are combined. As calculated, the static permittivity would be 5.98.", "The lowest optical vibration's kinetic energy is 100% F, and the highest one's 100% F.", "The structure's symmetry forbids piezoelectricity."], "on_the_method": {"known_error": "In our tests against measurements, in r²SCAN, electronic permittivities under 5, in transition metals' compounds, were typically 10% off (4 crystals)."}}, "run_times": {"this_property": ["r²SCAN DFPT Γ-point phonons, permittivity and Born charges with their ground state (8 atoms, 5×5×5 k-mesh, further k-points of its own for the field's response): 39 s on 4 vCPUs (Intel Xeon)."]}}